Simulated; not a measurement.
{"formula": "C16H14BrNO2S2", "space_group": "P-1", "property": "effective masses", "method": {"name": "r²SCAN+rVV10 without spin–orbit coupling or phonons, as the bare bands' conductivity masses, averaged over each edge's carriers at 300 K", "program": "The DFT code and BoltzTraP2 26.3.1"}, "notes": ["A carrier's mass is the harmonic mean over directions.", "The distance to the next band is the least at one k-point, among the states within 0.1 eV of the edge.", "A density-of-states mass gives the effective density of states at 300 K, and can lie under the conductivity mass where a band isn't parabolic.", "Values are capped at 50 mₑ. A heavier mass is only rough, and the interpolation's noise can make it far too light.", "Coordinates of k are in the reciprocal axes of the conventional cell.", "The remaining notes are on the crystal's structure and ground state.", "In a crystal of molecules, the gap in r²SCAN+rVV10 was typically 35 to 45% narrower than by G₀W₀ in our tests."], "values": {"electron_mass_mₑ": 7.7, "electron_masses_by_direction_mₑ": {"at 9° from a": 2.9, "at 11° from the normal to the ac plane": 25, "at 2° from the normal to the ab plane": "over 50"}, "electron_density_of_states_mass_mₑ": 6.8, "effective_density_of_conduction_states_at_300_K_per_cm3": 4.5e+20, "conduction_bottom_at": "zone-boundary point k = (0.5, 0.5, 0)", "distance_to_the_next_conduction_band_eV": 0.04, "hole_mass_mₑ": 7.0, "hole_masses_by_direction_mₑ": {"at 11° from [1−10]": 2.9, "at 11° from [110]": 16, "at 11° from the normal to the ab plane": 43}, "hole_density_of_states_mass_mₑ": 5.4, "effective_density_of_valence_states_at_300_K_per_cm3": 3.1e+20, "valence_top_at": "zone-boundary point k = (0, 0, 0.5)", "distance_to_the_next_valence_band_eV": 0.03}, "structure": {"cell": {"a": 6.519, "b": 7.452, "c": 16.809, "alpha": 84.56, "beta": 82.79, "gamma": 83.15}, "sites": [["C", "2i", 0.0045, 0.4597, 0.3794], ["C", "2i", 0.0865, 0.4462, 0.8174], ["C", "2i", 0.0993, 0.4722, 0.1484], ["C", "2i", 0.1861, 0.7228, 0.843], ["C", "2i", 0.2489, 0.5576, 0.8119], ["C", "2i", 0.2713, 0.807, 0.0121], ["C", "2i", 0.3047, 0.8738, 0.8465], ["C", "2i", 0.3093, 0.9148, 0.6474], ["C", "2i", 0.3173, 0.2817, 0.405], ["C", "2i", 0.3403, 0.8595, 0.5696], ["C", "2i", 0.3544, 0.2282, 0.3273], ["C", "2i", 0.4104, 0.7263, 0.4182], ["C", "2i", 0.4341, 0.9368, 0.7822], ["C", "2i", 0.4508, 0.9166, 0.2111], ["C", "2i", 0.4582, 0.8715, 0.7004], ["C", "2i", 0.4736, 0.2394, 0.4571], ["H", "2i", 0.0626, 0.6411, 0.6495], ["H", "2i", 0.0904, 0.5447, 0.3334], ["H", "2i", 0.1033, 0.312, 0.7961], ["H", "2i", 0.1174, 0.4578, 0.5861], ["H", "2i", 0.1497, 0.7204, 0.0096], ["H", "2i", 0.2482, 0.5255, 0.1399], ["H", "2i", 0.2191, 0.8939, 0.5307], ["H", "2i", 0.2368, 0.2615, 0.2867], ["H", "2i", 0.2437, 0.8707, 0.0687], ["H", "2i", 0.2738, 0.6632, 0.4468], ["H", "2i", 0.3685, 0.8708, 0.403], ["H", "2i", 0.4072, 0.518, 0.7868], ["H", "2i", 0.4248, 0.7299, 1.0079], ["H", "2i", 0.4738, 0.6612, 0.3638], ["O", "2i", 0.1398, 0.3753, 0.436], ["O", "2i", 0.4282, 0.3012, 0.5305], ["N", "2i", 0.3554, 0.7941, 0.2118], ["S", "2i", 0.0759, 0.2618, 0.1207], ["S", "2i", 0.2646, 0.991, 0.934], ["Br", "2i", 0.0545, 0.0529, 0.6802]], "relaxed_in": "r²SCAN+rVV10", "starting_structure": "a measured one from the Crystallography Open Database"}, "ground_state": {"method": "r²SCAN+rVV10", "program": "dft", "energy_above_hull_meV_per_atom": 296, "magnetic_order": "none"}, "notes_on_the_results": {"notes": ["Electrons, whose edge lies at the zone-boundary point k = (0.5, 0.5, 0): 2.90 mₑ at 9° from a, 25.4 at 11° from the normal to the ac plane and 380 at 2° from the normal to the ab plane, with a harmonic mean of 7.75. Their density-of-states mass, with all bands and valleys, is 6.82 mₑ. At the edge's own wavevector, the next band lies 0.12 eV higher. Among the states within 0.1 eV of the edge, that vertical distance falls to about 0.04 eV."], "on_the_method": {"known_error": "We have no test on crystals of molecules or on bands as narrow as its electrons' and holes', whose masses depend strongly on the functional, and whose real carriers often hop as small polarons."}}, "run_times": {"this_property": ["r²SCAN+rVV10 single point with band energies, 4 runs (72 atoms, 12 k-points): from 26 s (bands at 38 k-points) to 3.3 min (bands at 320 k-points) on 16 vCPUs (Intel Xeon), summing to 9.0 min.", "BoltzTraP2, band interpolation and Boltzmann transport (72 atoms, 4 bands, 282 irreducible k-points): 2 s on 4 vCPUs (AMD EPYC).", "Together these used 2.4 vCPU-hours."]}}